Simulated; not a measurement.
{"formula": "Sr2GaSbP", "space_group": "P2_1/m", "property": "optical response and colour of a metal", "method": {"name": "r²SCAN+rVV10", "program": "dft", "known_error": "In our tests on 21 metals, its reflectance near 633 nm missed the measured one by 4 percentage points in the median, but by 19 to 28 in copper, TiN and AuAl₂, and in an earlier test by 38 in VN."}, "notes": ["The spectrum is that of independent particles, without local fields or spin–orbit coupling. The free electrons' damping isn't calculated, but taken as 0.1 eV. The transitions between bands are smeared by 0.1 eV, and their lifetimes, which would smooth peaks and dips, are left out.", "A reflectance is a flat surface's at normal incidence, and the colour is that of its mirror reflection in daylight. They and ε are means over polarisations. The film is free-standing and has that mean ε, and the sunlight is AM1.5G. The sphere is far smaller than the wavelength, and a value for a range is a mean over photon energy. The dip is the lowest clear local minimum from 390 to 750 nm, and its place is only rough.", "The lowest plasmon is taken as the first energy at which ε₁ rises through zero with an ε₂ under 2, or under 5 if that zero is sharp. The strongest peak of energy loss can lie far higher. Over 8 eV ε₁ often grazes zero, so the plasmon can be many eV wide, and another zero could have counted. Its energy hasn't been tested against measurement."], "values": {"unscreened_plasma_energy_of_free_electrons_eV": 2.19, "least_unscreened_plasma_energy_over_polarisations_eV": 0.71, "polarisation_of_plasmon_and_onset": "in the direction in which the crystal conducts best", "lowest_plasmon_eV": 12.48, "interband_onset_eV": null, "reflectance_percent": {"450 nm": 33, "550 nm": 30, "633 nm": 31, "650 nm": 32}, "permittivity_at_633_nm": {"ε1": 6.3, "ε2": 7.4}, "dip_in_reflectance": {"wavelength_nm": 580, "reflectance_percent": 28}, "interband_ε2": {"0.5 eV": 2.1, "0.75 eV": 2.2, "1 eV": 4.0, "1.25 eV": 5.8, "1.5 eV": 5.0, "2 eV": 6.9, "3 eV": 9.5, "5 eV": 8.2}, "colour_CIELAB": {"L*": 62, "a*": 1, "b*": -4, "C*": 4}, "sunlight_absorbed_by_an_opaque_piece_percent": 67, "daylight_through_a_10_nm_film_percent": 50, "width_of_hyperbolic_range_eV": 0.36, "absorption_of_a_small_sphere_in_water_um2_per_um3": {"400 to 700 nm": 11, "700 to 1350 nm": 4.9}, "mean_interband_ε2_from_800_to_2500_nm": 3.8}, "structure": {"cell": {"a": 7.364, "b": 4.377, "c": 9.718, "beta": 107.31}, "sites": [["Sr", "2e", 0.2117, 0.25, 0.3958], ["Sr", "2e", 0.2341, 0.25, 0.9805], ["Ga", "2e", 0.5088, 0.25, 0.7732], ["Sb", "2e", 0.7054, 0.25, 0.3124], ["P", "2e", 0.8302, 0.25, 0.8176]], "relaxed_in": "r²SCAN+rVV10", "starting_structure": "a calculated one from the Alexandria database"}, "ground_state": {"method": "r²SCAN+rVV10", "program": "dft", "energy_above_hull_meV_per_atom": 96, "magnetic_order": "none"}, "notes_on_the_results": {"notes": ["The free electrons' plasma energy is 2.19 eV (3.3 along b, 1.7 along a and 0.7 perpendicular to the ab plane). The plasmon is given for light polarised in the direction in which the crystal conducts best. That polarisation's ε₁ first rises through zero at 0.98 eV, but with an ε₂ of 5.1 that is too damped to count as a plasmon. The lowest zero that is sharp, or has little loss, is the plasmon at 12.48 eV.", "Up to 8 eV, the mean ε₂ of the transitions between bands has local peaks of 8.9 at 1.8 eV and 11 at 3.4 eV. For light polarised in the direction in which the crystal conducts best, the ε₂ of the transitions between bands is already over 1 at 0.3 eV, the lowest energy that is looked at, so no onset is given. A clear window, in which it stays under 1 just above the plasmon, is looked for only where the plasmon lies under 5 eV.", "At 633 nm, depending on the polarisation, the reflectance runs from 26 to 35%, a contrast of 10 points by the unrounded values.", "Between 0.5 and 5 eV, a small sphere of it in water absorbs with its most prominent peak at 0.87 eV, where its cross-section for each volume is 6.3 μm² per μm³ and ε is −2.4 + 5.6i for the polarisation that absorbs most. By 5 eV that cross-section has risen further, to 52. The sphere's plasmon needs ε₁ near −3.5 and a small ε₂.", "From 0.40 eV to 0.76 eV the crystal is hyperbolic: ε₁ is negative for one polarisation and positive for another, and in both larger in size than ε₂. The loss matters least at 0.52 eV, where ε is −29 + 9.8i along b and 6.6 + 1.9i nearly perpendicular to the ab plane. Its lower end is set by the positive ε₁, and just beyond it ε is 3.9 + 4.0i nearly perpendicular to the ab plane. Its upper end is set by the negative ε₁, and just beyond it ε is −5.9 + 5.9i along b."]}, "run_times": {"this_property": ["r²SCAN+rVV10 single point with independent-particle optics (10 atoms, 200 k-points, 100-point k-mesh for the optics, 155 bands, k·p interpolation between the k-points): 36 s on 16 vCPUs (AMD EPYC)."]}}